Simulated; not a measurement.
{"formula": "Rb2Na2OsO6", "space_group": "C2/m", "property": "refractive index and optical absorption", "method": {"name": "r²SCAN by independent particles, moved to HSE06's gap, without excitons, local fields, phonons or spin–orbit coupling", "program": "dft", "known_error": "In our tests on 54 crystals with direct gaps over 1.2 eV, it missed the refractive index measured below the gap by 3% on average, while Abbe numbers were about a quarter too high, and absorption near the edge was often only half the measured."}, "notes": ["If p, d or f levels of Os form a band edge, spin–orbit coupling mixes them, which can brighten a weak or forbidden transition, though not one that parity forbids, and can shrink the spread between polarisations.", "The onsets share the error of HSE06's gap. In our tests on 13 compounds of Ru, Rh or Os without moments, to which it gave under 2.3 eV, HSE06's gap was always wider than the measured one, by 0.35 eV on average.", "Coordinates of k are in the reciprocal axes of the conventional cell.", "The remaining notes are on the crystal's structure and ground state.", "The gap in r²SCAN is typically 20 to 30% too narrow, by our tests."], "caution": "Some of these results are doubtful; see the notes after them.", "values": {"refractive_index_at_long_wavelengths": 2.11, "electronic_permittivity": 4.44, "refractive_index_at_589_nm": 2.31, "refractive_index_at_589_nm_by_polarisation": {"at 4° from a": 2.28, "nearly perpendicular to the ab plane": 2.31, "along b": 2.35}, "birefringence_at_long_wavelengths": 0.04, "birefringence_at_589_nm": 0.066, "abbe_number": null, "onset_of_direct_absorption_at_1_per_μm_eV": 2.81, "onset_above_band_gap_eV": 0.29, "onset_of_direct_absorption_at_10_per_μm_eV": 3.31, "direct_absorption_at_589_nm_per_μm": 0, "efficiency_of_an_ideal_solar_cell_0.5_μm_thick_by_direct_absorption_percent": 6.5}, "structure": {"cell": {"a": 5.923, "b": 9.668, "c": 6.625, "beta": 109.32}, "sites": [["Rb", "4g", 0, 0.1803, 0], ["Na", "4h", 0, 0.3396, 0.5], ["Os", "2c", 0, 0, 0.5], ["O", "4i", 0.1984, 0, 0.3326], ["O", "8j", 0.1897, 0.1361, 0.6716]], "relaxed_in": "r²SCAN", "starting_structure": "a calculated one from the Alexandria database"}, "ground_state": {"method": "r²SCAN", "program": "dft", "energy_above_hull_meV_per_atom": 32, "magnetic_order": "none"}, "notes_on_the_results": {"notes": ["Every transition is moved up by 0.91 eV, which makes the least direct gap 2.53 eV, as in HSE06. That is also its band gap.", "The transition across r²SCAN's least direct gap, at the zone-boundary point k = (0, 1, 0), is forbidden or nearly so: its Kane energy 2|p|²/m is under 0.01 eV. No transition at that point up to 3.0 eV higher has a mean Kane energy of 1 eV.", "Some polarisation reaches 1 per μm at 2.78 eV, and at 2.89 eV all of them do, a spread of 0.10 eV. The first polarisation lies along b and the last at 41° from a, 90° apart.", "Up to 10 eV, the mean ε₂, smoothed by 0.1 eV, has peaks of 14 at 3.7 eV, 3.8 at 5.3 eV, 1.3 at 7.8 eV and 4.8 at 8.9 eV.", "The mean index rises by 0.2258 from 656 to 486 nm, for an Abbe number of 5.8, which doesn't count, since the crystal absorbs at or near those wavelengths.", "Sunlight (AM1.5G) offers 5.9 mA/cm² above the band gap of 2.53 eV, of which a film 500 nm thick on a mirror, with no reflection at its front, absorbs 3.2. With only the radiative loss of a perfect absorber with that gap, a film's efficiency would be 6.5%.", "Spin–orbit coupling, which is left out, narrows the least direct gap by 0.06 eV, and may move the onsets by as much."]}, "run_times": {"this_property": ["HSE06 single point with band energies (11 atoms, 63 k-points, bands at 5 k-points): 13 s on 16 vCPUs (Intel Xeon).", "r²SCAN single point with independent-particle optics (11 atoms, 100 k-points, 86 bands, k·p interpolation between the k-points): 35 s on 4 vCPUs (Intel Xeon).", "r²SCAN single point with independent-particle optics (11 atoms, 100 k-points, 1 k-point for the optics, 22 empty bands): 16 s on 4 vCPUs (Intel Xeon).", "Together these used 6.9 vCPU-minutes."]}}